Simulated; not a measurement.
{"formula": "NbIrAl2", "space_group": "P4/mmm", "property": "Bader charges", "method": {"name": "r²SCAN, with Bader's analysis of the density", "program": "our DFT code", "known_error": "In our tests on over 100 crystals, our DFT code's and VASP's mean charges of an element differed by 0.01 e in the median, and by about 0.3 e at most, in perchlorates, where our DFT code's match a calculation with all the electrons."}, "notes": ["A Bader charge is not an oxidation state: in a salt it's usually smaller, and in an alloy it also counts how the atoms share the space.", "Our own script averages the atoms' charges, and gives any maximum of the density on a bond between two like atoms of a non-metal or metalloid to those atoms.", "Electrons between the atoms, as in an electride, count as an atom's unless the density has a maximum there.", "The values leave out spin–orbit coupling."], "values": {"mean_charges_e": {"Nb": 0.01, "Ir": -2.8, "Al": 1.4}, "mean_basin_volumes_Å3": {"Nb": 18.7, "Ir": 25.1, "Al": 8.2}}, "structure": {"cell": {"a": 2.934, "c": 6.979}, "sites": [["Nb", "1a", 0, 0, 0], ["Ir", "1b", 0, 0, 0.5], ["Al", "2h", 0.5, 0.5, 0.2819]], "relaxed_in": "r²SCAN", "starting_structure": "a calculated one from the Alexandria database"}, "ground_state": {"method": "r²SCAN", "program": "our DFT code", "energy_above_hull_meV_per_atom": 70, "magnetic_order": "none"}, "run_times": {"this_property": ["Our DFT code, r²SCAN single point with Bader charges (4 atoms, 3,468 k-points): 15 s on 4 vCPUs (AMD EPYC)."]}}